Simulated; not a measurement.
{"formula": "Li8N2Se", "space_group": "I4_1md", "property": "point defect", "of": {"defect": "interstitial Se"}, "method": {"name": "r²SCAN supercell at one k-point, searched from several starting structures in PBEsol, corrected for its size, and set against HSE06's band edges", "program": "VASP 6.6.1, with our DFT code for the band edges and the permittivity, and pydefect 0.10.1 for the correction"}, "notes": ["Charges from 0 to −2 were calculated, in a supercell of 88 atoms whose images lie 9.9 Å apart. There, at one mean-value k-point, away from Γ, VASP relaxed twelve defect structures with PBEsol, and then, with r²SCAN, the best at each charge that the defect held. A relaxation stops, often at its first step in the second functional, once it is predicted to gain under 4 meV more in the first or 8 meV in the second, and that gain is counted. One that runs out of steps may have up to 50 meV left. The size correction (after Kumagai and Oba) uses a static permittivity of 18.5 to 18.6 by axis.", "Aligned by the mean electrostatic potential, HSE06's valence-band top lies 0.59 eV below r²SCAN's, and its conduction-band bottom 0.12 eV below r²SCAN's, whose gap is 2.53 eV with the supercell's settings. Unless it is said below, a deep level stays put while those edges move, so its depth changes by that edge's shift.", "N₂ is taken as no richer than at 1000 K and 1 bar, and all else is at 0 K.", "The remaining notes are on the crystal's structure and ground state.", "The gap in r²SCAN is typically 20 to 30% too narrow, by our tests."], "caution": "Some of these results are doubtful; see the notes after them.", "values": {"host_band_gap_eV": 3.0, "stable_charges": [0, -1, -2], "further_charges_may_be_stable": true, "transition_levels": [{"charges": "0/-1", "above_valence_band_eV": 1.63, "below_conduction_band_eV": 1.38}, {"charges": "-1/-2", "above_valence_band_eV": 1.7, "below_conduction_band_eV": 1.3}], "formation_energy_with_fermi_level_at_valence_band_top_eV": {"0": 4.87, "-1": 6.5, "-2": 8.2}, "formation_energy_with_fermi_level_in_mid_gap_eV": 4.87, "growth_for_these_energies": {"favours_the_defect": "most", "chemical_potentials_from_elements_at_0_K_eV": {"Se": -3.77}, "in_equilibrium_with": ["N₂ gas at 1000 K and 1 bar", "solid Li₂Se from the Materials Project"]}, "opposite_growth": {"chemical_potentials_from_elements_at_0_K_eV": {"Se": -4.32}, "in_equilibrium_with": ["elemental Li", "solid Li₃N from the Materials Project"], "adds_to_formation_energy_eV": 0.55}, "unpaired_electrons": {"0": 0, "-1": 1, "-2": 0}, "capture_of_a_carrier": {"charge_before": -1, "captures": "hole", "zero_phonon_line_eV": 1.63, "relaxation_energy_eV": 0.72, "mean_phonon_energy_meV": 34, "huang_rhys_factor": 21.4, "classical_barrier_to_nonradiative_capture_eV": 0.28, "emission_peak_if_radiative_eV": 0.91, "emission_width_at_300_K_eV": 0.48}}, "structure": {"cell": {"a": 7.02, "c": 9.897}, "sites": [["Li", "4a", 0, 0, 0], ["Li", "4a", 0, 0, 0.4229], ["Li", "8b", 0, 0.1533, 0.1935], ["Li", "16c", 0.1881, 0.2353, 0.5584], ["N", "8b", 0, 0.2685, 0.3841], ["Se", "4a", 0, 0, 0.7349]], "relaxed_in": "r²SCAN", "starting_structure": "a calculated one from the Materials Project"}, "ground_state": {"method": "r²SCAN", "program": "our DFT code", "energy_above_hull_meV_per_atom": 0, "magnetic_order": "none"}, "notes_on_the_results": {"notes": ["At a charge of −2, it has 8 Li at 2.36 to 2.74 Å, and one Se atom has moved 1.2 Å away from it. At a charge of −1, with one unpaired electron and 67% of the atoms' spin on two Se, it has 7 Li at 2.40 to 2.93 Å and 1 Se at 2.72 Å, and one Se atom has moved 1.3 Å away from it. At a charge of 0, it has 7 Li at 2.36 to 2.75 Å and 1 Se at 2.43 Å, and one Se atom has moved 1.1 Å away from it.", "From its element at 0 K, whatever else that would form, it costs 3.77 eV less.", "At a charge of −1 the defect can capture a hole from the valence-band top, which frees 1.63 eV. The atoms then move, by 5.7 amu^½ Å in mass-weighted distance, and give 0.72 eV to phonons, so the emission peaks at 0.91 eV. Of that relaxation, 0.23 eV is the correction for the cell's size, mostly for the ions' polarisation beyond it. The motion and its forces are only those within the cell. By the forces that set off that motion, the phonons' mean energy is 34 meV, and so the Huang–Rhys factor is 21. That makes the band 0.37 eV wide at half its height in the cold, and 0.48 eV at 300 K. The two states' parabolas cross 0.28 eV up, which is the classical barrier to capture without light. Any error in HSE06's gap passes into these energies. Stiff modes rule the phonons' mean energy, so the Huang–Rhys factor is a lower bound. The hole is taken from its band's edge, though by this method it first traps itself in this crystal, by 0.40 eV, which would lower the zero-phonon line by as much. In our tests in GaN, this method's emission peaks were 0.15 to 0.9 eV too low.", "No run was made at a positive charge, since the search stops where PBEsol shows no level of the defect's own for more holes, so such a state isn't ruled out.", "The charge −1 is stable by only 0.04 eV, which is within this method's error, so it may not be stable at all. Each charge's spin was chosen at a k-point that splits degenerate levels, and in PBEsol unless another came close there, so a higher one may be the true one. Only its likeliest places were calculated, so a lower one may have been missed. Only the nearest neighbours are listed, so longer bonds may be left out. HSE06 often makes so wide a gap too narrow, by a few tenths of an eV or, in the widest, by over 2 eV, so levels may lie further from one edge or both than is given, and one just inside the true gap may be missed. The edges' error also passes into the formation energies of charged states, and of those with a shallow or localised carrier."], "on_the_method": {"known_error": "This sort of defect wasn't checked systematically, but donors' levels deeper than 0.1 eV were 0.4 eV from measured ones on average, and anion vacancies' 0.6 eV; formation energies were 0.5 eV off for Schottky and Frenkel pairs, nearly all in halides, and a like calculation of neutral oxygen vacancies was 0.8 eV off."}}, "run_times": {"this_property": ["Our DFT code, r²SCAN single point (22 atoms, 75 k-points): 10 s on 4 vCPUs (Intel Xeon).", "Our DFT code, HSE06 single point with band energies (22 atoms, 75 k-points, bands at 4 k-points): 1.8 min on 16 vCPUs (Intel Xeon).", "Our DFT code, r²SCAN single point with band energies (22 atoms, 75 k-points, bands at 4 k-points): 12 s on 4 vCPUs (Intel Xeon).", "Our DFT code, r²SCAN DFPT Γ-point phonons, permittivity and Born charges with their ground state (22 atoms, 75 k-points, further k-points of its own for the field's response): 41 s on 16 vCPUs (AMD EPYC).", "pydefect, finite-size charge corrections, 14 runs: 2 to 6 s each on 4 vCPUs, summing to 56 s.", "Its runs, timed or not, include those on the perfect crystal, and any on an element, but not those behind its hull of competing phases."]}}